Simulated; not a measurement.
{"formula": "Ti2O3", "space_group": "C2/m", "property": "magnetic ground state among collinear orders", "method": {"name": "r²SCAN+U (U = 1.4 eV on Ti)", "program": "dft", "known_error": "On oxides and halides with a U in our tests, it told rightly whether a magnet has a net moment or is an antiferromagnet in 158 of 184, missed measured ordered moments by 0.3 μB on average, and gave an order to 10 of 11 that really have none. Its competing phases and elements may have used any of our builds. Put on one zero, their energies agreed within 0.13 meV per atom in nine of ten, but about one magnetic run in fifty ended in another state."}, "notes": ["The moments are spins alone, and a site's is that within a sphere whose radius is about 0.4 of its atom's shortest bond.", "A label such as Ti3 counts that element's sites, in the structure's order.", "A U can give moments to a compound with one d electron that really has none, as it does the metal SrVO₃, and VO₂, whose ions really pair.", "With a U, an order of the d orbitals can distort a crystal far more than it really does."], "caution": "Some of these results are doubtful; see the notes after them.", "structure": {"cell": {"a": 9.679, "b": 2.907, "c": 6.994, "beta": 92.84}, "sites": [["Ti", "2a", 0, 0, 0], ["Ti", "2c", 0, 0, 0.5], ["Ti", "4i", 0.2467, 0, 0.2656], ["O", "4i", 0.1018, 0, 0.7546], ["O", "4i", 0.3548, 0, 0.5506], ["O", "4i", 0.3587, 0, 0.9141]], "relaxed_in": "r²SCAN+U (U = 1.4 eV on Ti)", "starting_structure": "a calculated one from the Open Quantum Materials Database"}, "values": {"magnetic_order": "antiferromagnetic", "kind_of_order_is_decided_in_this_method": true, "net_moment_μB_per_formula_unit": 0.0, "site_moments_μB": {"Ti3": [0.66, -0.66], "Ti2": [0.57, -0.57], "Ti1": [0.58, -0.58]}, "list_of_orders": [{"order": "spins opposed in all of the Ti3–Ti3 pairs at 2.90 Å, all of the Ti1–Ti3 pairs at 2.94 Å, all of the Ti2–Ti3 pairs at 3.00 Å, all at 3.17 Å, none at 3.22 Å, none of the Ti1–Ti3 pairs at 4.11 Å, none of the Ti2–Ti3 pairs at 4.16 Å and none of the Ti1–Ti3 pairs at 4.16 Å", "energy_meV_per_magnetic_atom": -64}, {"order": "the ground state's order (spins opposed in all of the Ti3–Ti3 pairs at 2.90 Å, all of the Ti1–Ti3 pairs at 2.94 Å, all of the Ti2–Ti3 pairs at 3.00 Å, none at 3.17 Å, all at 3.22 Å, none of the Ti1–Ti3 pairs at 4.11 Å, none of the Ti2–Ti3 pairs at 4.16 Å and none of the Ti1–Ti3 pairs at 4.16 Å)", "energy_meV_per_magnetic_atom": -63}, {"order": "spins opposed in none of the Ti3–Ti3 pairs at 2.90 Å, all of the Ti1–Ti3 pairs at 2.94 Å, all of the Ti2–Ti3 pairs at 3.00 Å, none at 3.17 Å, none at 3.22 Å, all of the Ti1–Ti3 pairs at 4.11 Å, all of the Ti2–Ti3 pairs at 4.16 Å and all of the Ti1–Ti3 pairs at 4.16 Å", "energy_meV_per_magnetic_atom": -48}, {"order": "spins opposed in none of the Ti3–Ti3 pairs at 2.90 Å, all of the Ti1–Ti3 pairs at 2.94 Å, none of the Ti2–Ti3 pairs at 3.00 Å, none at 3.17 Å, none at 3.22 Å, all of the Ti1–Ti3 pairs at 4.11 Å, none of the Ti2–Ti3 pairs at 4.16 Å and all of the Ti1–Ti3 pairs at 4.16 Å", "energy_meV_per_magnetic_atom": 0}]}, "ground_state": {"method": "r²SCAN+U", "program": "dft", "energy_above_hull_meV_per_atom": 57}, "notes_on_the_results": {"notes": ["By their coarse meshes of k-points, the list's energies can be several meV off.", "The crystal's relaxation began in space group Fdd2 with 10 atoms in the primitive cell, and didn't keep that symmetry.", "The crystal lies 57 meV per atom above another structure of this formula, one from OQMD in space group Immm.", "Another structure of this formula, one from the Materials Project in space group C2/c, lies 45 meV per atom below the crystal.", "Spins are opposed in all of the Ti1–Ti1 pairs at 2.91 Å and in all of the Ti2–Ti2 pairs at 2.91 Å. The pairs that O bridges at over 140° are Ti–O–Ti at 4.15 Å (153 to 159°), all parallel.", "This is the lowest state found from 19 collinear starts. The list's distances and energies, per Ti, are from rougher runs with fewer k-points, on the structure relaxed from parallel spins. With the two compared states relaxed and with the full k-points, this state lies 81 meV per Ti below the state that parallel spins led to. The order that is lowest in the list has no final run to set against this one, so the pattern of the opposed spins is in doubt. Some spins of a parallel start turned over by themselves, so there is no relaxed parallel state to compare with. The list leaves out further states, from −47 up.", "The electrons with a U may settle in several states, and this is the lowest that a search found in this cell. The orbitals with a U have less symmetry than the starting structure, and the atoms were free to follow."]}}